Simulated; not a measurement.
{"material": "amorphous SiO₂/largely crystalline HfO₂ with an oxide layer of Yb", "family": "dipole layers between amorphous silica and largely crystalline hafnia", "design": {"dopant": "Yb", "codopant": null, "share": 50}, "added_cations_1e14_per_cm2": {"Yb": 7.26}, "method": "Learned potentials made this structure. NEP89 quenched the two films, and PET-MAD relaxed them, and then, with every mass set to 25 u, melted the middle of the stack at 5000 K, held it at 3200 K for 4.5 ps, cooled it to 1400 K in 9 ps and then to 100 K, and relaxed it. r²SCAN in VASP at 420 eV (PAW, Γ point, dipole correction) then relaxed it for up to 12 steps, towards 0.12 eV/Å. Atoms tagged 0 stayed where the potentials put them, and those tagged 2 moved as one body. A threshold shift is the vacuum step of a blank, which is the same stack with a layer of HfO₂, less this stack's. The learned potential is poor for open 4f shells, so it melted Lu in place of Yb, and only the DFT relaxation tells the two apart. There Yb is trivalent, with its 4f electrons held in the core, so their levels are left out of the gap. Our DFT code has no PAW file of Eu, Gd or Yb with 4f in the core, so VASP calculated these cells. The undoped ones are our DFT code's.", "check_against_measurements": "This method missed its check: for six elements, differences between mean shifts were 0.32 V off, where 0.25 was allowed and predicting no change gives 0.44. That supports a large change's direction, and not its size. The other quantities are unchecked. No measured shift was compared for Yb.", "limits": "There is no silicon channel, gate metal or fixed charge, and the layer was put at the interface by hand. The potentials have no explicit long-range electrostatics. PET-MAD's energies favour large dipoles more than r²SCAN's do, so it probably exaggerates differences between layers. The slab's free faces can set its gap. The melt's height is fixed by an assumed volume for each oxide, which the added thickness mostly repeats.", "note": "This is one small glass. Its step scatters from glass to glass by 0.6 to 1.2 V, depending on the layer, so only the mean of many is a prediction. A state's shares are of its weight inside VASP's PAW spheres, and another division would give other shares.", "zero_of_the_shifts": "The blank only adds HfO₂ to HfO₂, which should shift nothing, yet its vacuum step lies 0.26 ± 0.05 V from that of the stack with no layer, for an unknown cause. So the zero of these shifts is unsure by about that much, and those from the blank were mostly more negative than the measured ones.", "threshold_shift_of_all_cells_V": {"mean": -0.272, "standard_error": 0.088, "cells": 127, "mean_from_the_stack_with_no_layer": -0.004}, "r2SCAN": {"vacuum_step_hafnia_less_silica_eV": -1.105, "slab_gap_eV": 4.248, "highest_filled_state_shares": {"O": 0.89, "Si": 0.0, "Hf": 0.07, "Yb": 0.04}, "lowest_empty_state_shares": {"O": 0.16, "Si": 0.02, "Hf": 0.79, "Yb": 0.04}, "threshold_shift_V": -0.756, "largest_force_left_eV_per_angstrom": 0.414, "dopants": {"Yb": {"effective_coordination_number": 5.05, "oxygen_bond_angstrom": 2.185, "share_of_its_oxygens_on_Si": 0.57, "share_of_its_oxygens_on_Hf": 0.47}}, "Si_O_Si_bridges": 41, "oxygens_on_one_Si": 14, "O_O_bonds": 0}, "structure_from_the_learned_potentials": {"cell_angstrom": [10.5, 10.5, 29.0], "elements": "O O O O Si O Si O O O O O Si O O Si Si Si O Si Si O O O Si O Si O O Si O O O Si O O O O O Si Si O O Si O O O O O Si Si O O O O O O Si Si O Si O O O Si Si O O Si O O Si O Hf Hf O O O O O O O O O O O O Hf O O Hf Hf O O O Hf Hf O O Hf O Hf Hf O Hf Hf Hf Hf O O Hf O Hf O O O O O O O O O O Hf O O O O Hf Hf Hf Hf O O O O Hf O Hf O O Hf O O O Yb O O O Yb O Yb O O Yb O O Yb O Yb Yb Yb O O", "tags": "01001111001000010100011011110001001000001110110010001011111100011010110121211222221112211222122211121112112111222212111121112122211212222221211111111111111111111111", "positions_angstrom": [[7.958, 3.794, 7.717], [6.393, 8.864, 10.09], [5.118, 6.359, 5.417], [9.864, 5.05, 6.166], [3.175, 9.103, 9.666], [3.152, 3.479, 9.529], [4.238, 6.746, 11.379], [6.34, 0.319, 12.114], [9.252, 0.925, 7.869], [0.346, 1.408, 5.736], [9.104, 3.605, 11.694], [6.62, 9.999, 7.731], [1.799, 3.466, 8.68], [5.679, 4.941, 7.506], [5.818, 0.955, 5.558], [0.727, 9.536, 10.992], [1.825, 1.175, 6.413], [7.196, 9.806, 11.178], [1.164, 7.209, 6.624], [4.845, 2.131, 6.109], [5.746, 4.946, 5.873], [0.485, 3.642, 9.844], [8.104, 1.893, 13.411], [1.703, 10.051, 6.419], [3.828, 3.782, 10.973], [0.561, 5.382, 11.82], [5.68, 4.358, 14.642], [8.225, 8.871, 11.997], [5.318, 7.782, 7.747], [0.31, 5.913, 7.198], [3.46, 8.271, 6.072], [3.787, 7.691, 10.136], [8.858, 8.914, 8.898], [5.643, 9.071, 8.68], [2.334, 9.779, 10.866], [2.117, 8.838, 8.498], [7.311, 4.863, 5.409], [4.976, 3.59, 5.357], [1.847, 2.175, 7.701], [2.095, 8.552, 6.899], [9.541, 7.444, 9.559], [0.477, 9.68, 12.608], [7.95, 0.496, 10.226], [9.296, 1.217, 6.239], [2.771, 7.893, 15.947], [4.527, 5.226, 10.853], [4.357, 10.012, 8.998], [9.771, 6.56, 8.224], [0.245, 8.05, 10.504], [6.4, 3.652, 8.19], [5.002, 7.804, 6.147], [8.697, 2.614, 5.663], [10.498, 0.131, 10.062], [8.28, 0.032, 5.69], [2.102, 0.614, 14.272], [0.256, 1.821, 12.856], [2.906, 6.581, 12.332], [9.116, 0.01, 9.189], [9.439, 2.756, 13.101], [2.665, 3.917, 12.166], [6.719, 10.214, 6.094], [3.318, 1.574, 5.835], [5.481, 2.404, 7.619], [4.594, 2.527, 11.651], [0.586, 0.463, 13.716], [8.514, 4.124, 6.221], [6.452, 3.488, 9.777], [6.064, 8.851, 5.469], [10.057, 4.654, 10.785], [5.454, 7.358, 12.152], [1.253, 4.799, 7.931], [1.938, 5.322, 12.612], [6.207, 2.613, 21.819], [8.892, 9.468, 19.511], [7.672, 2.61, 23.212], [7.803, 7.975, 19.016], [1.865, 2.627, 18.0], [0.954, 6.113, 21.822], [0.954, 9.617, 21.819], [0.957, 2.616, 21.829], [8.93, 9.626, 21.621], [3.718, 7.867, 23.578], [9.866, 2.26, 17.802], [9.701, 3.638, 14.416], [4.176, 3.712, 14.755], [6.524, 4.358, 23.641], [3.681, 9.627, 21.623], [0.877, 0.829, 18.268], [4.712, 2.587, 17.951], [3.716, 4.365, 23.589], [5.094, 7.861, 22.113], [7.676, 6.11, 23.211], [9.849, 4.241, 19.821], [1.279, 7.866, 23.631], [8.932, 2.614, 21.63], [5.088, 0.863, 22.111], [10.307, 5.56, 15.193], [7.287, 2.836, 18.243], [7.343, 8.683, 14.538], [10.338, 0.866, 22.114], [2.396, 0.718, 19.598], [5.896, 4.407, 18.055], [3.738, 9.584, 19.427], [6.529, 7.861, 23.637], [3.565, 6.216, 19.466], [6.07, 1.027, 18.062], [7.676, 9.614, 23.208], [3.361, 2.68, 19.452], [7.311, 5.362, 18.898], [4.702, 10.014, 17.647], [2.426, 6.113, 23.208], [6.204, 9.612, 21.823], [2.425, 2.614, 23.216], [8.964, 4.365, 23.585], [9.494, 4.602, 16.752], [1.272, 0.863, 23.64], [4.368, 5.734, 17.65], [0.025, 6.435, 18.275], [0.022, 7.574, 15.623], [4.827, 4.353, 19.913], [8.963, 0.862, 23.586], [4.761, 7.879, 20.013], [10.202, 9.545, 17.977], [8.911, 6.371, 19.48], [6.521, 0.863, 23.637], [2.264, 4.611, 19.468], [3.714, 0.866, 23.585], [1.276, 4.367, 23.643], [10.341, 7.866, 22.109], [8.767, 2.407, 19.529], [1.05, 8.042, 17.306], [10.34, 4.362, 22.117], [10.147, 0.896, 19.984], [8.931, 6.116, 21.625], [8.968, 7.867, 23.578], [3.684, 6.111, 21.625], [2.425, 9.618, 23.206], [3.681, 2.618, 21.631], [5.088, 4.359, 22.116], [8.96, 6.373, 13.914], [6.205, 6.109, 21.826], [0.633, 4.346, 18.096], [4.917, 0.838, 19.943], [1.931, 10.067, 17.143], [9.13, 6.008, 10.409], [3.332, 5.891, 15.663], [7.626, 0.604, 19.326], [9.932, 0.046, 14.736], [2.49, 7.885, 18.86], [3.474, 9.871, 15.789], [6.439, 4.096, 13.248], [6.862, 0.21, 14.309], [7.113, 1.005, 16.316], [1.636, 5.336, 14.176], [8.399, 2.808, 16.157], [10.118, 7.966, 20.153], [4.792, 0.606, 14.559], [9.391, 8.53, 13.976], [1.545, 5.338, 16.634], [6.876, 6.871, 13.53], [3.63, 2.034, 13.585], [6.783, 2.572, 11.61], [5.4, 5.974, 14.79], [6.548, 3.992, 15.996]]}, "structure_after_r2SCAN": {"cell_angstrom": [10.5, 10.5, 29.0], "elements": "O O O O Si O Si O O O O O Si O O Si Si Si O Si Si O O O Si O Si O O Si O O O Si O O O O O Si Si O O Si O O O O O Si Si O O O O O O Si Si O Si O O O Si Si O O Si O O Si O Hf Hf O O O O O O O O O O O O Hf O O Hf Hf O O O Hf Hf O O Hf O Hf Hf O Hf Hf Hf Hf O O Hf O Hf O O O O O O O O O O Hf O O O O Hf Hf Hf Hf O O O O Hf O Hf O O Hf O O O Yb O O O Yb O Yb O O Yb O O Yb O Yb Yb Yb O O", "tags": "01001111001000010100011011110001001000001110110010001011111100011010110121211222221112211222122211121112112111222212111121112122211212222221211111111111111111111111", "positions_angstrom": [[7.958, 3.794, 7.717], [6.402, 8.862, 10.081], [5.118, 6.359, 5.417], [9.864, 5.05, 6.166], [3.182, 9.093, 9.654], [3.152, 3.527, 9.52], [4.241, 6.784, 11.327], [6.323, 0.333, 12.094], [9.252, 0.925, 7.869], [0.346, 1.408, 5.736], [9.072, 3.617, 11.638], [6.62, 9.999, 7.731], [1.799, 3.466, 8.68], [5.679, 4.941, 7.506], [5.818, 0.955, 5.558], [0.728, 9.521, 10.98], [1.825, 1.175, 6.413], [7.181, 9.807, 11.175], [1.164, 7.209, 6.624], [4.845, 2.131, 6.109], [5.746, 4.946, 5.873], [0.448, 3.61, 9.796], [8.118, 1.929, 13.38], [1.703, 10.051, 6.419], [3.847, 3.822, 10.954], [0.548, 5.401, 11.684], [5.604, 4.444, 14.577], [8.178, 8.862, 12.022], [5.318, 7.782, 7.747], [0.31, 5.913, 7.198], [3.46, 8.271, 6.072], [3.837, 7.676, 10.037], [8.858, 8.914, 8.898], [5.643, 9.071, 8.68], [2.342, 9.726, 10.878], [2.117, 8.838, 8.498], [7.311, 4.863, 5.409], [4.976, 3.59, 5.357], [1.847, 2.175, 7.701], [2.095, 8.552, 6.899], [9.515, 7.443, 9.555], [0.45, 9.735, 12.587], [7.964, 0.489, 10.238], [9.296, 1.217, 6.239], [2.692, 8.001, 15.895], [4.577, 5.256, 10.856], [4.357, 10.012, 8.998], [9.771, 6.56, 8.224], [0.215, 8.044, 10.513], [6.4, 3.652, 8.19], [5.002, 7.804, 6.147], [8.697, 2.614, 5.663], [10.518, 0.124, 10.041], [8.28, 0.032, 5.69], [2.097, 0.666, 14.232], [0.261, 1.892, 12.835], [2.85, 6.659, 12.186], [9.125, 0.009, 9.188], [9.43, 2.819, 13.055], [2.676, 3.997, 12.138], [6.719, 10.214, 6.094], [3.318, 1.574, 5.835], [5.481, 2.404, 7.619], [4.565, 2.537, 11.623], [0.581, 0.525, 13.678], [8.514, 4.124, 6.221], [6.43, 3.489, 9.773], [6.064, 8.851, 5.469], [10.01, 4.65, 10.708], [5.388, 7.458, 12.15], [1.253, 4.799, 7.931], [1.898, 5.401, 12.507], [6.128, 2.794, 21.625], [8.83, 9.633, 19.312], [7.593, 2.792, 23.018], [7.812, 8.13, 18.748], [1.824, 2.766, 17.866], [0.875, 6.295, 21.629], [0.876, 9.799, 21.625], [0.878, 2.798, 21.635], [8.851, 9.808, 21.428], [3.639, 8.048, 23.384], [9.824, 2.432, 17.66], [9.674, 3.751, 14.345], [4.1, 3.808, 14.761], [6.445, 4.54, 23.447], [3.602, 9.809, 21.429], [0.852, 1.001, 18.165], [4.662, 2.765, 17.812], [3.638, 4.546, 23.395], [5.015, 8.043, 21.919], [7.598, 6.291, 23.017], [9.791, 4.406, 19.67], [1.2, 8.047, 23.437], [8.854, 2.795, 21.436], [5.009, 1.045, 21.917], [10.273, 5.669, 15.116], [7.213, 3.015, 18.153], [7.321, 8.806, 14.545], [10.259, 1.048, 21.92], [2.329, 0.924, 19.517], [5.844, 4.586, 17.954], [3.627, 9.765, 19.234], [6.451, 8.042, 23.443], [3.511, 6.391, 19.317], [6.006, 1.209, 17.954], [7.598, 9.796, 23.014], [3.311, 2.854, 19.302], [7.247, 5.538, 18.805], [4.709, 10.162, 17.518], [2.348, 6.295, 23.014], [6.125, 9.794, 21.629], [2.346, 2.796, 23.023], [8.885, 4.546, 23.391], [9.404, 4.795, 16.678], [1.194, 1.045, 23.446], [4.31, 5.888, 17.508], [0.072, 6.563, 18.159], [0.005, 7.667, 15.577], [4.77, 4.526, 19.765], [8.885, 1.044, 23.392], [4.68, 8.074, 19.831], [10.181, 9.752, 17.803], [8.881, 6.533, 19.286], [6.442, 1.045, 23.443], [2.224, 4.768, 19.309], [3.636, 1.048, 23.391], [1.197, 4.549, 23.449], [10.263, 8.047, 21.916], [8.714, 2.574, 19.367], [0.991, 8.214, 17.242], [10.262, 4.544, 21.923], [10.091, 1.063, 19.813], [8.852, 6.297, 21.432], [8.89, 8.049, 23.385], [3.605, 6.292, 21.431], [2.347, 9.799, 23.013], [3.603, 2.8, 21.437], [5.01, 4.541, 21.922], [8.919, 6.502, 13.867], [6.126, 6.29, 21.632], [0.595, 4.475, 17.976], [4.845, 1.015, 19.772], [2.05, 10.178, 17.231], [9.061, 6.008, 10.372], [3.259, 5.998, 15.549], [7.586, 0.768, 19.167], [9.954, 0.124, 14.733], [2.411, 8.016, 18.77], [3.452, 9.947, 15.713], [6.342, 3.991, 13.225], [6.836, 0.318, 14.294], [7.072, 1.203, 16.226], [1.569, 5.502, 14.056], [8.341, 2.996, 16.059], [10.053, 8.148, 19.957], [4.756, 0.69, 14.499], [9.374, 8.634, 13.992], [1.493, 5.318, 16.456], [6.87, 7.032, 13.503], [3.578, 2.151, 13.565], [6.753, 2.538, 11.582], [5.313, 6.063, 14.614], [6.499, 4.189, 15.936]]}, "run_times": ["melt and quench of 2 cells with the learned potential PET-MAD, 64 runs (164 atoms): 2,050 to 5,884 s each on 4 vCPUs (AMD EPYC, Intel Xeon).", "r²SCAN relaxation in VASP, 128 runs (164 atoms): 921 to 14,231 s each on 16 vCPUs (AMD EPYC, Intel Xeon).", "HSE06 single point in VASP, 4 runs (164 atoms): 1,206 to 1,840 s each on 16 vCPUs (AMD EPYC)."]}